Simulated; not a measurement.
{"formula": "Nb3Al3N", "space_group": "Fd-3m", "property": "electric field gradients and quadrupole couplings", "method": {"name": "r²SCAN", "program": "dft", "known_error": "In our tests on 74 crystals, 83 quadrupole couplings of various elements lay typically 10% from the measured ones, and within 25% four times in five, though small ones can be far off."}, "notes": ["The gradients are for atoms at rest. Vzz is the tensor's principal value of largest size. A coupling is the size of eQVzz/h, for the isotope's tabulated quadrupole moment Q (Stone, IAEA, INDC(NDS)-0833, 2021). A site's number counts its element's sites in the structure's order."], "caution": "Some of these results are doubtful; see the notes after them.", "values": {"sites": {"Nb": {"Vzz_1e21_V_per_m2": -6.59, "asymmetry": 0.67, "isotope": "93Nb", "quadrupole_coupling_size_MHz": 51.0, "highest_NQR_line_MHz": 8.18}, "Al1": {"Vzz_1e21_V_per_m2": 1.11, "asymmetry": 0.0, "Vzz_axis": "along ⟨111⟩", "isotope": "27Al", "quadrupole_coupling_size_MHz": 3.92, "highest_NQR_line_MHz": 1.18}, "Al2": {"Vzz_1e21_V_per_m2": 0.75, "asymmetry": 0.0, "Vzz_axis": "along ⟨111⟩", "isotope": "27Al", "quadrupole_coupling_size_MHz": 2.67, "highest_NQR_line_MHz": 0.802}, "N": {"Vzz_1e21_V_per_m2": -0.11, "asymmetry": 0.0, "isotope": "14N", "quadrupole_coupling_size_MHz": 0.052, "highest_NQR_line_MHz": 0.039}}}, "structure": {"origin_choice": 2, "cell": {"a": 11.707}, "sites": [["Nb", "48f", 0.4311, 0.125, 0.125], ["Al", "16c", 0, 0, 0], ["Al", "32e", 0.2125, 0.2125, 0.2125], ["N", "16d", 0.5, 0.5, 0.5]], "relaxed_in": "r²SCAN", "starting_structure": "a calculated one from the Alexandria database"}, "ground_state": {"method": "r²SCAN", "program": "dft", "energy_above_hull_meV_per_atom": 42, "magnetic_order": "none"}, "notes_on_the_results": {"notes": ["By Löwdin's projections, Al1's p orbital along the axis of Vzz holds 0.67 electrons, and the two across it 0.79 each on average; Al2's p orbital along the axis of Vzz holds 0.78 electrons, and the two across it 0.79 each on average. These counts move charge from anions to cations, so they compare only between sites with like neighbours, and to about 0.03 electron. In our tests an imbalance of under 0.2 electron followed the gradient poorly.", "At Nb and N, a coarser mesh of k-points may change the gradient by up to a quarter, or by 0.04 × 10²¹ V/m² where it is small."]}, "run_times": {"this_property": ["r²SCAN single point with electric field gradients (28 atoms, 7×7×7 k-mesh): 8 s on 16 vCPUs (Intel Xeon).", "r²SCAN single point with electric field gradients (28 atoms, 5×5×5 k-mesh): 17 s on 4 vCPUs (Intel Xeon).", "r²SCAN single point (28 atoms, 6×6×6 k-mesh): 29 s on 4 vCPUs (Intel Xeon).", "Together these used 5.2 vCPU-minutes."]}}